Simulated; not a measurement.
{"material": "amorphous Ga₀.₆Si₀.₄O₁.₂₄N₀.₃₁ on 4H-SiC", "family": "amorphous insulators on GaN and silicon carbide", "design": {"channel": "4H-SiC", "host": "Ga", "guest": "Si", "share": 0.4, "nitrogen": 0.2}, "what": "one cell of amorphous Ga₀.₆Si₀.₄O₁.₂₄N₀.₃₁", "formula": "Ga29N15O59Si19", "method": "Quenched from the melt with the learned potential PET-MAD, which also gave the vibrations, and relaxed with its cell in r²SCAN (our DFT code). The gap with vibrations is from one snapshot, so its difference from the gap at rest is noisy. A gap is at Γ. It passes over one filled level for every 20 anions, and up to as many empty ones that are spread over fewer than ten atoms. The optical permittivity is from r²SCAN in VASP.", "check_against_measurements": {"summary": "Barriers for holes were compared with 18 photoemission values from three groups, mostly of simple oxides on GaN. A change of insulator within one group's values was 0.63 eV off, against 1.03 eV for predicting no change, but among the metal oxides alone it was hardly better than predicting no change. Barriers for electrons failed the same check (1.6 eV off, no better than no change), and oxynitrides, the interface's own dipole and the other properties are unchecked.", "properties": {"barrier for holes": {"bar": "missed, with an error in a change of 0.63 eV, where 0.5 was allowed and predicting no change gives 1.03", "least_change_taken_as_resolved": "0.65 eV"}}, "failed": {"barrier for electrons": "an error in a change of 1.63 eV, against a bar of 0.50 and 1.60 for predicting no change"}}, "known_limit": "Against 12 measured cases on GaN and SiC, ten of this method's conduction edges were within about 0.8 eV, as often high as low. MgO's was about 3 eV too low, and that of an oxide of Al and Ti 1.5 eV too high. So a change in the barrier for electrons between insulators was no better than predicting none.", "caveats": ["By our own rule, a cell is partly crystallised if its cations' strongest Bragg peak is over half a perfect crystal's. Glassy ones have 0.15 to 0.4 of it, and some lie between.", "The hybrid's gaps of these glasses can miss those of real films by about 2 eV either way. Silica's is 9.9 eV against a measured 8.9 (Afanas'ev and Stesmans, 2000), and MgO's barriers on GaN are 2.3 eV for holes and 0.1 for electrons, against a measured 1.2 and 2.8 (Supardan and colleagues, 2019)."], "quench_ps": 13.8, "partly_crystallised": false, "density_g_cm3": 3.454, "optical_permittivity_zz": 2.913, "gap_ev": {"r2scan": 2.827, "hse06": 3.878, "dielectric_dependent_pbe0": 5.5, "dielectric_dependent_pbe0_with_vibrations": 5.645}, "cations": {"Ga": {"anions_around": 3.966, "median_bond_angstrom": 1.883}, "Si": {"anions_around": 4.0, "median_bond_angstrom": 1.639}}, "largest_force_left_ev_angstrom": 0.069, "structure_from_learned_potential": {"lattice_angstrom": [[12.131, 0.0, 0.0], [0.0, 12.131, 0.0], [0.0, 0.0, 12.131]], "sites_fractional": [["O", 0.9921, 0.2203, 0.8183], ["O", 0.0745, 0.4616, 0.8602], ["O", 0.4483, 0.2266, 0.7653], ["O", 0.0842, 0.0463, 0.9512], ["Ga", 0.1735, 0.8815, 0.1069], ["O", 0.2269, 0.424, 0.1977], ["Ga", 0.7207, 0.5287, 0.1676], ["O", 0.5331, 0.2781, 0.3155], ["Ga", 0.6825, 0.2854, 0.7619], ["N", 0.2223, 0.2318, 0.8202], ["O", 0.8338, 0.6875, 0.4645], ["O", 0.8894, 0.3748, 0.9769], ["Si", 0.8892, 0.8864, 0.697], ["N", 0.2909, 0.1745, 0.461], ["Ga", 0.5162, 0.7031, 0.9188], ["O", 0.3531, 0.0415, 0.6374], ["Ga", 0.3493, 0.5073, 0.163], ["Ga", 0.1472, 0.4498, 0.3384], ["Ga", 0.7634, 0.6917, 0.9407], ["Ga", 0.7054, 0.8849, 0.5053], ["Si", 0.6868, 0.7425, 0.7188], ["O", 0.8784, 0.5592, 0.8498], ["Si", 0.7462, 0.5873, 0.431], ["Ga", 0.1268, 0.8545, 0.4508], ["O", 0.3709, 0.1252, 0.2418], ["Ga", 0.3765, 0.9073, 0.9313], ["Si", 0.9355, 0.7743, 0.483], ["O", 0.8675, 0.8723, 0.5601], ["Ga", 0.1111, 0.2095, 0.7169], ["O", 0.813, 0.2802, 0.671], ["O", 0.6502, 0.9341, 0.1434], ["Ga", 0.4348, 0.1775, 0.1067], ["O", 0.0247, 0.8613, 0.0782], ["N", 0.987, 0.842, 0.3711], ["O", 0.1572, 0.5972, 0.3497], ["O", 0.1102, 0.2538, 0.5768], ["Si", 0.6092, 0.9995, 0.0319], ["Ga", 0.642, 0.1356, 0.4248], ["N", 0.3068, 0.8457, 0.0489], ["O", 0.5223, 0.9278, 0.9617], ["O", 0.1709, 0.2123, 0.2213], ["O", 0.4165, 0.7864, 0.8329], ["Si", 0.9644, 0.7512, 0.0285], ["Ga", 0.7441, 0.3659, 0.5556], ["N", 0.4621, 0.4892, 0.2672], ["O", 0.6184, 0.5928, 0.4858], ["O", 0.1866, 0.9937, 0.2085], ["N", 0.0571, 0.7526, 0.5504], ["O", 0.6678, 0.8612, 0.3611], ["O", 0.0108, 0.8538, 0.7384], ["O", 0.5247, 0.7042, 0.0665], ["Ga", 0.5452, 0.5962, 0.3372], ["Si", 0.3317, 0.2934, 0.763], ["O", 0.3076, 0.3234, 0.6337], ["O", 0.2258, 0.3889, 0.4453], ["O", 0.7246, 0.0333, 0.5135], ["N", 0.6474, 0.134, 0.7204], ["O", 0.0403, 0.3797, 0.2569], ["N", 0.7404, 0.5585, 0.0125], ["Si", 0.2305, 0.2863, 0.5275], ["Si", 0.3348, 0.7182, 0.7441], ["Ga", 0.2325, 0.9631, 0.7169], ["Si", 0.5228, 0.372, 0.2167], ["N", 0.6936, 0.4036, 0.8647], ["Si", 0.1285, 0.3292, 0.169], ["O", 0.3573, 0.4018, 0.8357], ["Ga", 0.3977, 0.842, 0.3772], ["O", 0.2937, 0.1246, 0.0569], ["O", 0.3372, 0.5336, 0.0171], ["N", 0.7012, 0.5981, 0.2979], ["O", 0.1906, 0.9717, 0.5194], ["O", 0.5898, 0.0575, 0.3097], ["O", 0.801, 0.4752, 0.476], ["O", 0.7205, 0.0148, 0.9582], ["Si", 0.0178, 0.579, 0.8529], ["O", 0.1396, 0.7549, 0.2024], ["Ga", 0.2138, 0.118, 0.9213], ["Ga", 0.601, 0.4588, 0.9903], ["Ga", 0.9967, 0.0613, 0.831], ["Si", 0.6019, 0.9314, 0.2682], ["O", 0.6203, 0.3866, 0.6534], ["N", 0.6328, 0.406, 0.1331], ["O", 0.5585, 0.1196, 0.0582], ["Ga", 0.5293, 0.7018, 0.5555], ["Si", 0.0925, 0.7569, 0.6854], ["N", 0.225, 0.8024, 0.7115], ["Ga", 0.025, 0.3324, 0.9212], ["O", 0.8614, 0.7962, 0.9573], ["O", 0.469, 0.7149, 0.4145], ["Ga", 0.4114, 0.7753, 0.1311], ["O", 0.4334, 0.3251, 0.1242], ["O", 0.0369, 0.6644, 0.9565], ["O", 0.4776, 0.8678, 0.2478], ["Ga", 0.7764, 0.1396, 0.6124], ["Si", 0.2447, 0.109, 0.1879], ["O", 0.4134, 0.6751, 0.6454], ["Ga", 0.7253, 0.0426, 0.817], ["O", 0.1065, 0.3058, 0.0426], ["N", 0.8618, 0.0184, 0.7432], ["Si", 0.3037, 0.0429, 0.5083], ["O", 0.2986, 0.0042, 0.8509], ["O", 0.332, 0.665, 0.2184], ["Si", 0.8114, 0.464, 0.9244], ["O", 0.743, 0.2337, 0.4789], ["Ga", 0.4199, 0.1945, 0.3779], ["O", 0.9174, 0.6937, 0.1423], ["O", 0.8098, 0.7883, 0.7398], ["O", 0.106, 0.0511, 0.7173], ["Ga", 0.6072, 0.4977, 0.7597], ["N", 0.5112, 0.5458, 0.8813], ["O", 0.2993, 0.6098, 0.8157], ["Ga", 0.4914, 0.1356, 0.6567], ["Ga", 0.9892, 0.786, 0.2342], ["O", 0.3944, 0.9757, 0.4365], ["O", 0.6787, 0.6123, 0.6972], ["O", 0.5151, 0.1616, 0.5074], ["Si", 0.3662, 0.5198, 0.8899], ["O", 0.6489, 0.751, 0.8537], ["N", 0.6245, 0.8112, 0.6145], ["O", 0.252, 0.7921, 0.3764], ["O", 0.0572, 0.6416, 0.7424], ["Si", 0.2199, 0.6924, 0.2877]]}, "structure_after_r2scan": {"lattice_angstrom": [[12.202, -0.139, -0.15], [-0.139, 12.094, -0.021], [-0.15, -0.021, 12.088]], "sites_fractional": [["O", 0.0007, 0.2171, 0.8153], ["O", 0.0652, 0.4612, 0.8642], ["O", 0.4624, 0.23, 0.7624], ["O", 0.0943, 0.0416, 0.9499], ["Ga", 0.1736, 0.8831, 0.1024], ["O", 0.2229, 0.4258, 0.1936], ["Ga", 0.7184, 0.5338, 0.168], ["O", 0.5315, 0.283, 0.3165], ["Ga", 0.6645, 0.2835, 0.7626], ["N", 0.2362, 0.2285, 0.8164], ["O", 0.8298, 0.6946, 0.4653], ["O", 0.8794, 0.3666, 0.9701], ["Si", 0.8915, 0.8847, 0.7002], ["N", 0.2942, 0.1722, 0.4616], ["Ga", 0.5212, 0.7129, 0.9212], ["O", 0.3626, 0.0398, 0.6383], ["Ga", 0.3456, 0.5097, 0.1596], ["Ga", 0.1496, 0.4465, 0.3371], ["Ga", 0.7689, 0.6843, 0.9309], ["Ga", 0.7081, 0.8886, 0.5068], ["Si", 0.687, 0.7434, 0.718], ["O", 0.8711, 0.5578, 0.8511], ["Si", 0.7427, 0.5915, 0.4337], ["Ga", 0.1302, 0.8495, 0.4554], ["O", 0.3735, 0.1248, 0.2445], ["Ga", 0.3746, 0.904, 0.9284], ["Si", 0.9346, 0.7791, 0.484], ["O", 0.8704, 0.8769, 0.5618], ["Ga", 0.1195, 0.209, 0.7164], ["O", 0.8024, 0.2877, 0.6809], ["O", 0.6505, 0.9339, 0.1453], ["Ga", 0.4385, 0.1747, 0.1104], ["O", 0.0238, 0.8639, 0.0793], ["N", 0.9906, 0.845, 0.3736], ["O", 0.1548, 0.5949, 0.3472], ["O", 0.1178, 0.2538, 0.576], ["Si", 0.6091, 0.9964, 0.0322], ["Ga", 0.6442, 0.1386, 0.4241], ["N", 0.3034, 0.8437, 0.0451], ["O", 0.5222, 0.9182, 0.9634], ["O", 0.1765, 0.2114, 0.2192], ["O", 0.4162, 0.7853, 0.8317], ["Si", 0.9612, 0.752, 0.0309], ["Ga", 0.7374, 0.3725, 0.562], ["N", 0.4579, 0.4909, 0.2646], ["O", 0.616, 0.5969, 0.4862], ["O", 0.1899, 0.9922, 0.2081], ["N", 0.0541, 0.7517, 0.5534], ["O", 0.6649, 0.8636, 0.363], ["O", 0.0129, 0.8529, 0.7423], ["O", 0.5202, 0.7034, 0.0699], ["Ga", 0.5433, 0.5981, 0.3359], ["Si", 0.3441, 0.2923, 0.7606], ["O", 0.3176, 0.323, 0.6313], ["O", 0.2327, 0.3866, 0.442], ["O", 0.7289, 0.038, 0.513], ["N", 0.6486, 0.1276, 0.7208], ["O", 0.0415, 0.3712, 0.2573], ["N", 0.7402, 0.5569, 0.0124], ["Si", 0.2366, 0.2848, 0.526], ["Si", 0.3342, 0.7169, 0.7408], ["Ga", 0.2319, 0.9611, 0.7114], ["Si", 0.5188, 0.3752, 0.2159], ["N", 0.6809, 0.4025, 0.8657], ["Si", 0.1272, 0.3253, 0.1677], ["O", 0.3717, 0.402, 0.8328], ["Ga", 0.398, 0.8423, 0.3748], ["O", 0.2965, 0.1224, 0.0575], ["O", 0.3348, 0.5322, 0.0124], ["N", 0.6979, 0.5989, 0.2997], ["O", 0.1995, 0.9658, 0.529], ["O", 0.5912, 0.0605, 0.3072], ["O", 0.7971, 0.4825, 0.4849], ["O", 0.7182, 0.0159, 0.96], ["Si", 0.0108, 0.5784, 0.8563], ["O", 0.1385, 0.7571, 0.2029], ["Ga", 0.2223, 0.1159, 0.9181], ["Ga", 0.5952, 0.4632, 0.991], ["Ga", 0.003, 0.0578, 0.8305], ["Si", 0.6008, 0.9332, 0.2682], ["O", 0.6113, 0.3879, 0.6517], ["N", 0.6274, 0.4109, 0.1341], ["O", 0.5553, 0.1146, 0.0557], ["Ga", 0.5281, 0.705, 0.5537], ["Si", 0.0904, 0.7549, 0.6893], ["N", 0.2238, 0.7994, 0.7134], ["Ga", 0.0158, 0.3301, 0.9208], ["O", 0.861, 0.7952, 0.9554], ["O", 0.4684, 0.7161, 0.4109], ["Ga", 0.4079, 0.7746, 0.1294], ["O", 0.4304, 0.3227, 0.1226], ["O", 0.0312, 0.6633, 0.9613], ["O", 0.4751, 0.871, 0.2458], ["Ga", 0.7727, 0.1475, 0.6149], ["Si", 0.2483, 0.1085, 0.1872], ["O", 0.4109, 0.6813, 0.6403], ["Ga", 0.7296, 0.0393, 0.8187], ["O", 0.0981, 0.2998, 0.0419], ["N", 0.8645, 0.014, 0.7507], ["Si", 0.3101, 0.0416, 0.5093], ["O", 0.3024, 0.0031, 0.8463], ["O", 0.327, 0.6657, 0.2172], ["Si", 0.8022, 0.4592, 0.9243], ["O", 0.7404, 0.2415, 0.4824], ["Ga", 0.4225, 0.1961, 0.3808], ["O", 0.9151, 0.6968, 0.1451], ["O", 0.814, 0.7811, 0.7363], ["O", 0.1084, 0.0504, 0.7155], ["Ga", 0.5987, 0.4988, 0.76], ["N", 0.5118, 0.555, 0.8824], ["O", 0.2999, 0.6049, 0.8078], ["Ga", 0.4961, 0.1292, 0.6565], ["Ga", 0.9917, 0.7923, 0.2351], ["O", 0.3959, 0.9756, 0.4357], ["O", 0.6737, 0.6127, 0.6989], ["O", 0.5193, 0.161, 0.5071], ["Si", 0.3698, 0.5218, 0.8869], ["O", 0.6531, 0.7546, 0.8529], ["N", 0.6267, 0.8144, 0.6141], ["O", 0.2524, 0.7895, 0.3798], ["O", 0.0512, 0.6406, 0.7468], ["Si", 0.2176, 0.6919, 0.2871]]}, "run_times": ["r²SCAN and HSE06 on the channel's crystal in our DFT code (8 atoms): 8 s on 16 vCPUs (Intel Xeon).", "melt, quench and vibrations of the glass with PET-MAD, 6 runs (122 atoms): 2,170 to 2,430 s each on 4 vCPUs (AMD EPYC).", "r²SCAN relaxation of the glass in our DFT code, 6 runs (122 atoms): 213 to 1,553 s each on 16 vCPUs (AMD EPYC, Intel Xeon).", "levels of the glass in our DFT code, once with HSE06 and twice with dielectric-dependent PBE0, 6 runs (122 atoms): 435 to 657 s each on 16 vCPUs (AMD EPYC, Intel Xeon).", "melt and quench of the insulator on the channel with PET-MAD, 10 runs (294 atoms): 755 to 1,764 s each on 16 vCPUs (AMD EPYC, Intel Xeon).", "r²SCAN relaxation of the stack in our DFT code, 10 runs (390 atoms): 219 to 410 s each on 16 vCPUs (AMD EPYC, Intel Xeon)."]}